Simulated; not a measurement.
{"formula": "HfVCo", "space_group": "Amm2", "property": "Bader charges", "method": {"name": "r²SCAN, with Bader's analysis of the density", "program": "our DFT code", "known_error": "In our tests on over 100 crystals, our DFT code's and VASP's mean charges of an element differed by 0.01 e in the median, and by about 0.3 e at most, in perchlorates, where our DFT code's match a calculation with all the electrons."}, "notes": ["Sites are numbered by element in the order of the structure's list, and are given only where an element's atoms differ by 0.05 e or more.", "A Bader charge is not an oxidation state: in a salt it's usually smaller, and in an alloy it also counts how the atoms share the space.", "Our own script averages the atoms' charges, and gives any maximum of the density on a bond between two like atoms of a non-metal or metalloid to those atoms.", "Electrons between the atoms, as in an electride, count as an atom's unless the density has a maximum there.", "The values leave out spin–orbit coupling.", "The remaining notes are on the crystal's structure and ground state.", "r²SCAN puts the magnetic metals Cr, Fe and Co too low in energy beside many of their compounds, so one that has been made can seem unstable, most of all where that element is among its competing phases."], "caution": "The crystal's structure or ground state is in some doubt; see the notes after the results.", "values": {"mean_charges_e": {"Hf": 1.21, "V": 0.05, "Co": -1.26}, "charges_of_unlike_sites_e": {"V1": 0.24, "V2": -0.14, "Co1": -1.79, "Co2": -1.05, "Co3": -1.1}, "mean_basin_volumes_Å3": {"Hf": 14.6, "V": 13.5, "Co": 15.8}}, "structure": {"cell": {"a": 7.979, "b": 5.04, "c": 8.735}, "sites": [["Hf", "4c", 0.196, 0, 0], ["Hf", "4c", 0.3209, 0, 0.3301], ["V", "4c", 0.2632, 0, 0.6629], ["V", "4d", 0, 0.2461, 0.2575], ["Co", "2a", 0, 0, 0.5008], ["Co", "2b", 0.5, 0, 0.8365], ["Co", "4e", 0.5, 0.244, 0.0797]], "relaxed_in": "r²SCAN", "starting_structure": "a calculated one from the Open Quantum Materials Database"}, "ground_state": {"method": "r²SCAN", "program": "our DFT code", "energy_above_hull_meV_per_atom": 70, "magnetic_order": "antiferromagnetic", "kind_of_order_is_decided_in_this_method": false}, "notes_on_the_results": {"notes": ["The remaining notes are on the crystal's structure and ground state.", "Another structure of this formula, one from Alexandria in space group Imma, lies 10 meV per atom below the crystal.", "The magnetic order is undecided, since the lowest states are too close to rank with confidence. DFT often gives a metal weak moments that the real one lacks, so this one's may not be real."]}, "run_times": {"this_property": ["Our DFT code, r²SCAN single point with Bader charges (24 atoms, 240 k-points, spin-polarised): 24 min on 16 vCPUs (Intel Xeon)."]}}